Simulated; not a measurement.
{"material": "Bi(0001) on MgSiN₂(010) (β-NaFeO₂ structure)", "family": "metal films on covalent crystals", "design": {"metal": "Bi(0001)", "substrate": "MgSiN2(010)"}, "interface": "Bi(0001) on MgSiN₂(010) (β-NaFeO₂ structure)", "metal_structure": "α-arsenic", "model": "A clean film on a clean face, at 0 K. It is strained to a common cell with at least six of its atoms to a layer, and never to a smaller one or a multiple of that, even where the two lattices match, so it usually meets the face at many different sites. The work of adhesion is the work to part them, or twice the metal's surface energy if that is less. The contact angle follows from it by the Young–Dupré equation.", "method": "r²SCAN+rVV10 with PAW at 450 eV, in the DFT code. The learned potential PET-MAD searched for the face's reconstruction and the film's placing, and DFT relaxed the lowest that it found, with the ceramic's lower half held and the film's outer layers rigid. There is no dipole correction. Each material's crystal and surface energy, and an insulator's band edges, were calculated once beforehand, and aren't among this design's timed runs.", "check_against_measurements": {"summary": "This method failed its check. The work of adhesion was compared with published wetting, mostly read at second hand. Nearly all is of liquid drops, whose works were divided by 0.78, the median ratio of the liquids' measured tensions to the calculated surface energies. On 27 pairs, changes were 0.65 J/m² off, where 0.45 was allowed and predicting none gives 0.61, and the values were 0.7 J/m² too high on average, perhaps because the measured faces were oxidised. Changes of metal on one crystal were 0.44 off, against 0.70, and changes of crystal 0.92, against 0.36. The angle was not scored, and the height and the barrier are unchecked. Only six of the listed crystals were compared, and no film of Sb, Bi or a compound.", "properties": {}}, "warnings": ["To fit the cell, the film is strained by over 7% in one direction, far more than a thick film would hold. The work to part is that strained film's, while the metal's surface energy, which sets the contact angle and caps the work of adhesion, is the unstrained one.", "There is no spin–orbit coupling, which weakens the bonds of metallic bismuth, and lowers the conduction edge of a compound of lead or bismuth."], "work_of_adhesion_J_per_m2": 0.44, "work_to_part_J_per_m2": 0.44, "work_to_part_before_sides_relax_J_per_m2": 0.48, "work_to_part_by_PET_MAD_J_per_m2": 0.16, "given_back_as_sides_relax_J_per_m2": {"film": 0.02, "ceramic": 0.02}, "contact_angle_degrees": 65, "metal_surface_energy_J_per_m2": 0.31, "ceramic_surface_energy_mean_of_both_faces_J_per_m2": 2.35, "first_layer_above_highest_ceramic_atom_angstrom": 2.64, "first_layer_to_nearest_ceramic_atom": {"Bi–N": {"least_angstrom": 3.02, "mean_angstrom": 3.4, "film_atoms": 6, "film_atoms_near_the_least": 3, "near_means_within_angstrom": 0.35}, "Bi–Si": {"least_angstrom": 3.1, "mean_angstrom": 3.71, "film_atoms": 6, "film_atoms_near_the_least": 3, "near_means_within_angstrom": 0.35}, "Bi–Mg": {"least_angstrom": 3.05, "mean_angstrom": 3.49, "film_atoms": 6, "film_atoms_near_the_least": 3, "near_means_within_angstrom": 0.35}}, "in_the_top_angstrom_of_a_cell_of_the_bare_face": "2 N, 1 Mg and 1 Si", "area_angstrom2": 104.8, "film_principal_strains": [0.0732, -0.0802], "angle_as_laid_between_film_shortest_in_plane_bond_and_face_shortest_repeat_degrees": 11.9, "k_mesh": [4, 2, 1], "electron_barrier_with_HSE06_edges_eV": 3.26, "ceramic_HSE06_gap_on_its_mesh_eV": 5.58, "barrier_range_over_the_middle_atoms_eV": 0.26, "barrier_definition": "The bulk's HSE06 conduction edge, lined up on the electrostatic potential at the slab's middle atoms, less the slab's r²SCAN+rVV10 Fermi level. The range is the span of those atoms' line-ups. That span is between single sites of a thin, relaxed slab, and isn't the mean's error. In 173 test designs the innermost atoms alone moved the mean by at most about 0.25 eV.", "bulk_HSE06_and_r2SCAN_edges_seconds_on_16_CPUs": 57, "crystals": ["MgSiN₂ is indexed in Pna21, with a = 5.263 Å, b = 6.444 Å, c = 4.979 Å, as DFT relaxed it. It started from the Materials Project's entry mp-3677, which PET-MAD relaxed first.", "Bi is indexed in R-3m, with a = 4.521 Å, c = 12.034 Å, as DFT relaxed it. It started from the Crystallography Open Database's entry 9009658, which PET-MAD relaxed first."], "structure_relaxed_by_PET_MAD": {"cell_angstrom": [[4.979, 5.263, 0.0], [-9.957, 10.526, 0.0], [0.0, 0.0, 35.328]], "elements": ["N", "N", "N", "N", "Si", "Si", "Si", "Si", "Mg", "Mg", "Mg", "Mg", "N", "N", "N", "N", "N", "N", "N", "N", "Mg", "Mg", "Mg", "Mg", "Si", "Si", "Si", "Si", "N", "N", "N", "N", "N", "N", "N", "N", "Si", "Si", "Si", "Si", "Mg", "Mg", "Mg", "Mg", "N", "N", "N", "N", "N", "N", "N", "N", "Mg", "Mg", "Mg", "Mg", "Si", "Si", "Si", "Si", "N", "N", "N", "N", "N", "N", "N", "N", "Si", "Si", "Si", "Si", "Mg", "Mg", "Mg", "Mg", "N", "N", "N", "N", "N", "N", "N", "N", "Mg", "Mg", "Mg", "Mg", "Si", "Si", "Si", "Si", "N", "N", "N", "N", "N", "N", "N", "N", "Si", "Si", "Si", "Si", "Mg", "Mg", "Mg", "Mg", "N", "N", "N", "N", "N", "N", "N", "N", "Mg", "Mg", "Mg", "Mg", "Si", "Si", "Si", "Si", "N", "N", "N", "N", "Bi", "Bi", "Bi", "Bi", "Bi", "Bi", "Bi", "Bi", "Bi", "Bi", "Bi", "Bi", "Bi", "Bi", "Bi", "Bi", "Bi", "Bi", "Bi", "Bi", "Bi", "Bi", "Bi", "Bi", "Bi", "Bi", "Bi", "Bi", "Bi", "Bi", "Bi", "Bi", "Bi", "Bi", "Bi", "Bi"], "positions_angstrom": [[-2.961, 8.417, 5.5], [-7.94, 8.417, 5.5], [2.018, 3.154, 5.5], [-2.961, 3.154, 5.5], [-2.408, 9.874, 5.992], [-7.386, 9.874, 5.992], [2.571, 4.611, 5.992], [-2.408, 4.611, 5.992], [-0.007, 8.346, 5.652], [-4.986, 8.346, 5.652], [-4.986, 13.61, 5.652], [-0.007, 3.083, 5.652], [-0.783, 10.244, 5.897], [-5.761, 10.244, 5.897], [4.196, 4.98, 5.897], [-0.783, 4.98, 5.897], [-3.268, 5.535, 7.119], [-3.268, 10.798, 7.119], [-8.246, 10.798, 7.119], [1.711, 5.535, 7.119], [-2.54, 7.409, 7.232], [-2.54, 12.672, 7.232], [-7.518, 12.672, 7.232], [2.439, 7.409, 7.232], [-5.001, 5.637, 7.292], [-5.001, 10.9, 7.292], [-0.022, 0.374, 7.292], [-0.022, 5.637, 7.292], [-0.446, 7.321, 7.475], [-5.424, 7.321, 7.475], [-5.424, 12.584, 7.475], [-0.446, 2.058, 7.475], [-0.446, 9.952, 8.716], [-5.425, 9.952, 8.716], [-5.425, 15.215, 8.716], [-0.446, 4.689, 8.716], [-4.976, 8.259, 8.892], [-4.976, 13.522, 8.892], [0.003, 2.996, 8.892], [0.003, 8.259, 8.892], [-2.556, 10.072, 8.953], [-7.534, 10.072, 8.953], [2.423, 4.809, 8.953], [-2.556, 4.809, 8.953], [-3.245, 8.138, 9.087], [-3.245, 13.401, 9.087], [1.733, 2.875, 9.087], [1.733, 8.138, 9.087], [-0.759, 7.638, 10.322], [-5.738, 7.638, 10.322], [-5.738, 12.901, 10.322], [-0.759, 2.374, 10.322], [-0.06, 5.708, 10.502], [-5.038, 5.708, 10.502], [-5.038, 10.971, 10.502], [-0.06, 0.445, 10.502], [-2.489, 7.524, 10.52], [-2.489, 12.787, 10.52], [-7.467, 12.787, 10.52], [2.49, 7.524, 10.52], [-2.935, 5.836, 10.713], [-2.935, 11.1, 10.713], [-7.914, 11.1, 10.713], [2.043, 5.836, 10.713], [-2.936, 8.475, 11.925], [-7.912, 8.471, 11.93], [2.046, 3.209, 11.927], [-2.936, 3.212, 11.923], [-2.49, 10.161, 12.135], [-7.468, 10.157, 12.137], [2.492, 4.895, 12.134], [-2.487, 4.898, 12.133], [-0.066, 8.344, 12.139], [-5.045, 8.342, 12.142], [-5.04, 13.601, 12.143], [-0.062, 3.077, 12.14], [-0.762, 10.278, 12.33], [-5.742, 10.278, 12.335], [4.219, 5.009, 12.336], [-0.76, 5.009, 12.33], [-3.247, 5.516, 13.561], [-3.25, 10.773, 13.567], [-8.227, 10.765, 13.574], [1.732, 5.51, 13.563], [-2.562, 7.455, 13.699], [-2.56, 12.713, 13.716], [-7.534, 12.707, 13.694], [2.421, 7.45, 13.685], [-4.976, 5.634, 13.76], [-4.978, 10.892, 13.768], [0.0, 0.363, 13.77], [0.002, 5.633, 13.76], [-0.447, 7.326, 13.93], [-5.423, 7.328, 13.939], [-5.417, 12.59, 13.945], [-0.442, 2.06, 13.937], [-0.438, 9.958, 15.173], [-5.428, 9.954, 15.187], [-5.421, 15.216, 15.195], [-0.434, 4.697, 15.179], [-5.001, 8.267, 15.368], [-4.995, 13.53, 15.375], [-0.022, 3.013, 15.359], [-0.026, 8.274, 15.354], [-2.525, 10.06, 15.417], [-7.527, 10.039, 15.436], [2.428, 4.789, 15.424], [-2.537, 4.802, 15.416], [-3.269, 8.184, 15.539], [-3.269, 13.42, 15.576], [1.712, 2.904, 15.541], [1.709, 8.186, 15.516], [-0.782, 7.624, 16.752], [-5.75, 7.603, 16.765], [-5.764, 12.857, 16.764], [-0.792, 2.37, 16.754], [-0.04, 5.703, 17.05], [-4.994, 5.681, 17.034], [-4.959, 10.961, 17.016], [-0.052, 0.452, 17.053], [-2.42, 7.281, 16.695], [-2.418, 12.539, 16.758], [-7.396, 12.51, 16.669], [2.563, 7.269, 16.637], [-2.949, 5.8, 17.15], [-2.93, 11.027, 17.169], [-7.961, 11.055, 17.183], [2.015, 5.819, 17.156], [-3.781, 8.696, 19.565], [0.257, 9.623, 19.862], [-7.262, 12.295, 19.91], [-2.978, 13.241, 19.754], [-10.45, 15.783, 20.03], [-6.29, 16.551, 19.956], [-4.666, 11.25, 21.209], [-0.551, 12.251, 21.323], [-8.042, 14.815, 21.614], [-3.844, 15.635, 21.573], [-1.53, 7.843, 21.44], [-7.278, 19.172, 21.437], [-2.225, 9.894, 24.204], [-3.055, 5.508, 24.204], [-5.544, 13.402, 24.204], [-6.374, 9.016, 24.204], [-8.864, 16.911, 24.204], [-9.693, 12.525, 24.204], [-3.885, 8.139, 25.816], [0.264, 9.016, 25.816], [-7.204, 11.648, 25.816], [-3.055, 12.525, 25.816], [-10.523, 15.157, 25.816], [-6.374, 16.034, 25.816], [-4.715, 10.771, 28.215], [-0.566, 11.648, 28.215], [-8.034, 14.28, 28.215], [-3.885, 15.157, 28.215], [-1.396, 7.262, 28.215], [-7.204, 18.666, 28.215], [-2.225, 9.894, 29.828], [-3.055, 5.508, 29.828], [-5.544, 13.402, 29.828], [-6.374, 9.016, 29.828], [-8.864, 16.911, 29.828], [-9.693, 12.525, 29.828]]}, "structure_relaxed_by_DFT": {"cell_angstrom": [[4.979, 5.263, 0.0], [-9.957, 10.526, 0.0], [0.0, 0.0, 35.328]], "elements": ["N", "N", "N", "N", "Si", "Si", "Si", "Si", "Mg", "Mg", "Mg", "Mg", "N", "N", "N", "N", "N", "N", "N", "N", "Mg", "Mg", "Mg", "Mg", "Si", "Si", "Si", "Si", "N", "N", "N", "N", "N", "N", "N", "N", "Si", "Si", "Si", "Si", "Mg", "Mg", "Mg", "Mg", "N", "N", "N", "N", "N", "N", "N", "N", "Mg", "Mg", "Mg", "Mg", "Si", "Si", "Si", "Si", "N", "N", "N", "N", "N", "N", "N", "N", "Si", "Si", "Si", "Si", "Mg", "Mg", "Mg", "Mg", "N", "N", "N", "N", "N", "N", "N", "N", "Mg", "Mg", "Mg", "Mg", "Si", "Si", "Si", "Si", "N", "N", "N", "N", "N", "N", "N", "N", "Si", "Si", "Si", "Si", "Mg", "Mg", "Mg", "Mg", "N", "N", "N", "N", "N", "N", "N", "N", "Mg", "Mg", "Mg", "Mg", "Si", "Si", "Si", "Si", "N", "N", "N", "N", "Bi", "Bi", "Bi", "Bi", "Bi", "Bi", "Bi", "Bi", "Bi", "Bi", "Bi", "Bi", "Bi", "Bi", "Bi", "Bi", "Bi", "Bi", "Bi", "Bi", "Bi", "Bi", "Bi", "Bi", "Bi", "Bi", "Bi", "Bi", "Bi", "Bi", "Bi", "Bi", "Bi", "Bi", "Bi", "Bi"], "positions_angstrom": [[-2.961, 8.417, 5.5], [-7.94, 8.417, 5.5], [2.018, 3.154, 5.5], [-2.961, 3.154, 5.5], [-2.408, 9.874, 5.992], [-7.386, 9.874, 5.992], [2.571, 4.611, 5.992], [-2.408, 4.611, 5.992], [-0.007, 8.346, 5.652], [-4.986, 8.346, 5.652], [-4.986, 13.61, 5.652], [-0.007, 3.083, 5.652], [-0.783, 10.244, 5.897], [-5.761, 10.244, 5.897], [4.196, 4.98, 5.897], [-0.783, 4.98, 5.897], [-3.268, 5.535, 7.119], [-3.268, 10.798, 7.119], [-8.246, 10.798, 7.119], [1.711, 5.535, 7.119], [-2.54, 7.409, 7.232], [-2.54, 12.672, 7.232], [-7.518, 12.672, 7.232], [2.439, 7.409, 7.232], [-5.001, 5.637, 7.292], [-5.001, 10.9, 7.292], [-0.022, 0.374, 7.292], [-0.022, 5.637, 7.292], [-0.446, 7.321, 7.475], [-5.424, 7.321, 7.475], [-5.424, 12.584, 7.475], [-0.446, 2.058, 7.475], [-0.446, 9.952, 8.716], [-5.425, 9.952, 8.716], [-5.425, 15.215, 8.716], [-0.446, 4.689, 8.716], [-4.976, 8.259, 8.892], [-4.976, 13.522, 8.892], [0.003, 2.996, 8.892], [0.003, 8.259, 8.892], [-2.556, 10.072, 8.953], [-7.534, 10.072, 8.953], [2.423, 4.809, 8.953], [-2.556, 4.809, 8.953], [-3.245, 8.138, 9.087], [-3.245, 13.401, 9.087], [1.733, 2.875, 9.087], [1.733, 8.138, 9.087], [-0.759, 7.638, 10.322], [-5.738, 7.638, 10.322], [-5.738, 12.901, 10.322], [-0.759, 2.374, 10.322], [-0.06, 5.708, 10.502], [-5.038, 5.708, 10.502], [-5.038, 10.971, 10.502], [-0.06, 0.445, 10.502], [-2.489, 7.524, 10.52], [-2.489, 12.787, 10.52], [-7.467, 12.787, 10.52], [2.49, 7.524, 10.52], [-2.935, 5.836, 10.713], [-2.935, 11.1, 10.713], [-7.914, 11.1, 10.713], [2.043, 5.836, 10.713], [-2.936, 8.472, 11.928], [-7.914, 8.47, 11.93], [2.041, 3.21, 11.927], [-2.937, 3.211, 11.925], [-2.487, 10.161, 12.136], [-7.467, 10.158, 12.136], [2.49, 4.898, 12.136], [-2.488, 4.9, 12.136], [-0.063, 8.346, 12.137], [-5.04, 8.343, 12.139], [-5.037, 13.606, 12.136], [-0.063, 3.082, 12.136], [-0.757, 10.277, 12.328], [-5.737, 10.275, 12.33], [4.221, 5.01, 12.331], [-0.757, 5.012, 12.328], [-3.243, 5.517, 13.566], [-3.245, 10.776, 13.565], [-8.223, 10.774, 13.569], [1.735, 5.516, 13.567], [-2.554, 7.451, 13.705], [-2.554, 12.708, 13.711], [-7.532, 12.711, 13.692], [2.418, 7.456, 13.695], [-4.974, 5.637, 13.76], [-4.975, 10.897, 13.761], [0.001, 0.37, 13.763], [0.002, 5.637, 13.76], [-0.441, 7.332, 13.931], [-5.424, 7.331, 13.934], [-5.42, 12.594, 13.932], [-0.445, 2.066, 13.931], [-0.444, 9.965, 15.175], [-5.426, 9.964, 15.18], [-5.425, 15.223, 15.184], [-0.447, 4.7, 15.177], [-4.999, 8.274, 15.362], [-4.993, 13.538, 15.358], [-0.026, 3.017, 15.353], [-0.028, 8.28, 15.359], [-2.53, 10.052, 15.414], [-7.515, 10.036, 15.415], [2.434, 4.792, 15.419], [-2.545, 4.808, 15.432], [-3.268, 8.175, 15.535], [-3.266, 13.426, 15.554], [1.711, 2.91, 15.533], [1.71, 8.188, 15.53], [-0.786, 7.619, 16.75], [-5.757, 7.623, 16.761], [-5.756, 12.865, 16.749], [-0.78, 2.353, 16.746], [-0.035, 5.706, 17.03], [-5.014, 5.706, 17.03], [-4.973, 10.963, 17.015], [-0.025, 0.44, 17.03], [-2.424, 7.288, 16.714], [-2.419, 12.548, 16.743], [-7.385, 12.526, 16.661], [2.57, 7.271, 16.654], [-2.967, 5.805, 17.175], [-2.936, 11.035, 17.157], [-7.939, 11.055, 17.152], [2.011, 5.811, 17.15], [-3.774, 8.598, 19.567], [0.267, 9.483, 19.785], [-7.281, 12.149, 19.889], [-3.025, 13.145, 19.72], [-10.475, 15.66, 19.981], [-6.353, 16.428, 19.928], [-4.686, 11.138, 21.228], [-0.582, 12.123, 21.27], [-8.093, 14.674, 21.616], [-3.905, 15.508, 21.567], [-1.509, 7.721, 21.439], [-7.299, 19.058, 21.434], [-2.231, 9.94, 24.011], [-3.06, 5.554, 24.011], [-5.55, 13.449, 24.011], [-6.38, 9.063, 24.011], [-8.869, 16.958, 24.011], [-9.699, 12.572, 24.011], [-3.89, 8.186, 25.624], [0.259, 9.063, 25.624], [-7.209, 11.695, 25.624], [-3.06, 12.572, 25.624], [-10.528, 15.203, 25.624], [-6.38, 16.08, 25.624], [-4.72, 10.817, 28.022], [-0.571, 11.695, 28.022], [-8.039, 14.326, 28.022], [-3.89, 15.203, 28.022], [-1.401, 7.309, 28.022], [-7.209, 18.712, 28.022], [-2.231, 9.94, 29.635], [-3.06, 5.554, 29.635], [-5.55, 13.449, 29.635], [-6.38, 9.063, 29.635], [-8.869, 16.958, 29.635], [-9.699, 12.572, 29.635]]}, "run_times": ["search of a film's placings with PET-MAD (164 atoms): 98 s on 16 vCPUs (AMD EPYC).", "r²SCAN+rVV10 relaxation of a slab, 5 runs (36 to 164 atoms): 67 to 407 s each on 16 vCPUs (Intel Xeon).", "r²SCAN+rVV10 levels of a slab (164 atoms): 254 s on 16 vCPUs (Intel Xeon)."]}